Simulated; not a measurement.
{"formula": "LaRh5P2", "space_group": "Immm", "property": "plasma frequency and Fermi velocity", "method": {"name": "r²SCAN", "program": "The DFT code and BoltzTraP2 26.3.1", "known_error": "In our tests on 28 metals, its plasma frequencies missed the measured ones by 13% in the median and were mostly too high, most of all in the magnets Fe and FeSn, at 1.7 and 2.6 times the measured."}, "notes": ["BoltzTraP2 interpolated the bands from 268 irreducible k-points. The sums over the Fermi surface are at 300 K, without spin–orbit coupling. The plasma frequency is Drude's, unscreened. All electrons are taken to have one mean free path λ, which isn't calculated. Correlations that make electrons heavier are left out."], "values": {"plasma_frequency_eV": 3.61, "rms_fermi_velocity_1e5_m_per_s": 3.64, "resistivity_times_mean_free_path_1e-16_ohm_m2": 15.4, "lowest_plasma_frequency_eV": 3.09, "highest_plasma_frequency_eV": 4.18, "resistivity_times_mean_free_path_along_best_axis_1e-16_ohm_m2": 11.4, "resistivity_times_mean_free_path_along_worst_axis_1e-16_ohm_m2": 20.9}, "structure": {"cell": {"a": 3.934, "b": 6.731, "c": 9.495}, "sites": [["La", "2a", 0, 0, 0], ["Rh", "2d", 0.5, 0, 0.5], ["Rh", "8l", 0, 0.1999, 0.3482], ["P", "4j", 0.5, 0, 0.2618]], "relaxed_in": "r²SCAN", "starting_structure": "a calculated one from the Alexandria database"}, "ground_state": {"method": "r²SCAN", "program": "dft", "energy_above_hull_meV_per_atom": 1, "magnetic_order": "none"}, "notes_on_the_results": {"notes": ["The plasma frequency is 4.18 eV along a, 3.48 along c and 3.09 along b, with a root mean square of 3.61. On their own k-mesh, these sums have 0.59 states per eV and atom at the Fermi level.", "The resistivity times λ is 11.4 × 10⁻¹⁶ Ω m² along a, 16.8 along c and 20.9 along b, with a harmonic mean of 15.4."]}, "run_times": {"this_property": ["r²SCAN single point with band energies (8 atoms, 360 k-points, bands at 106 k-points): 17 s on 4 vCPUs (AMD EPYC).", "r²SCAN single point with band energies, 2 runs (8 atoms, 360 k-points): 9 s (bands at 268 k-points) and 12 s (bands at 320 k-points) on 16 vCPUs (AMD EPYC).", "BoltzTraP2, band interpolation and Boltzmann transport, 2 runs (8 atoms, 5 bands): 5 s (106 irreducible k-points) and 5 s (268 irreducible k-points) on 4 vCPUs (Intel Xeon).", "Together these used 7.4 vCPU-minutes."]}}